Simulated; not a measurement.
{"formula": "Sc5SiTe5", "space_group": "C2/m", "property": "optical response and colour of a metal", "method": {"name": "r²SCAN+rVV10", "program": "dft", "known_error": "In our tests on 21 metals, its reflectance near 633 nm missed the measured one by 4 percentage points in the median, but by 19 to 28 in copper, TiN and AuAl₂, and in an earlier test by 38 in VN."}, "notes": ["The spectrum is that of independent particles, without local fields or spin–orbit coupling. The free electrons' damping isn't calculated, but taken as 0.1 eV. The transitions between bands are smeared by 0.1 eV, and their lifetimes, which would smooth peaks and dips, are left out.", "A reflectance is a flat surface's at normal incidence, and the colour is that of its mirror reflection in daylight. They and ε are means over polarisations. The film is free-standing and has that mean ε, and the sunlight is AM1.5G. The sphere is far smaller than the wavelength, and a value for a range is a mean over photon energy.", "The lowest plasmon is taken as the first energy at which ε₁ rises through zero with an ε₂ under 2, or under 5 if that zero is sharp. The strongest peak of energy loss can lie far higher."], "values": {"unscreened_plasma_energy_of_free_electrons_eV": 2.55, "least_unscreened_plasma_energy_over_polarisations_eV": 2.32, "polarisation_of_plasmon_and_onset": "in the direction in which the crystal conducts best", "lowest_plasmon_eV": 0.74, "interband_onset_eV": null, "width_of_clear_window_above_plasmon_eV": 0.0, "reflectance_percent": {"450 nm": 40, "550 nm": 39, "633 nm": 38, "650 nm": 37}, "permittivity_at_633_nm": {"ε1": 10, "ε2": 10}, "interband_ε2": {"0.5 eV": 3.0, "0.75 eV": 3.4, "1 eV": 4.9, "1.25 eV": 6.5, "1.5 eV": 9.4, "2 eV": 10, "3 eV": 10, "5 eV": 7.3}, "colour_CIELAB": {"L*": 69, "a*": -1, "b*": -1, "C*": 2}, "sunlight_absorbed_by_an_opaque_piece_percent": 63, "daylight_through_a_10_nm_film_percent": 35, "width_of_hyperbolic_range_eV": 0.0, "absorption_of_a_small_sphere_in_water_um2_per_um3": {"400 to 700 nm": 13, "700 to 1350 nm": 4.3}, "mean_interband_ε2_from_800_to_2500_nm": 5.4}, "structure": {"cell": {"a": 12.921, "b": 5.779, "c": 8.133, "beta": 108.69}, "sites": [["Sc", "2a", 0, 0, 0], ["Sc", "4i", 0.3447, 0, 0.1579], ["Sc", "4i", 0.3459, 0, 0.686], ["Si", "2b", 0, 0.5, 0], ["Te", "2d", 0, 0.5, 0.5], ["Te", "4i", 0.1648, 0, 0.8267], ["Te", "4i", 0.1723, 0, 0.3351]], "relaxed_in": "r²SCAN+rVV10", "starting_structure": "a calculated one from the Alexandria database"}, "ground_state": {"method": "r²SCAN+rVV10", "program": "dft", "energy_above_hull_meV_per_atom": 33, "magnetic_order": "none"}, "notes_on_the_results": {"notes": ["The free electrons' plasma energy is 2.55 eV (2.8 along b, 2.5 at 48° from c and 2.3 at 29° from a). The plasmon is given for light polarised in the direction in which the crystal conducts best. With the transitions between bands, the lowest plasmon lies at 0.74 eV, where that polarisation's ε₁ rises through zero and ε₂, with the free electrons' part, is 3.0. With such a loss a zero counts only if its width is under a fifth of its energy, and this one's width is 0.12 eV, which depends on the assumed damping.", "Up to 8 eV, the mean ε₂ of the transitions between bands has a local peak of 13 at 2.6 eV. For light polarised in the direction in which the crystal conducts best, the ε₂ of the transitions between bands is already over 1 at 0.3 eV, the lowest energy that is looked at, so no onset is given. It is over 1 at the plasmon, so no clear window, in which it would stay under 1, opens there.", "At 633 nm, depending on the polarisation, the reflectance runs from 36 to 41%, a contrast of 5 points.", "Between 0.5 and 5 eV, a small sphere of it in water absorbs with its most prominent peak at 0.67 eV, where its cross-section for each volume is 12 μm² per μm³ and ε is −4.2 + 3.4i for the polarisation that absorbs most. By 5 eV that cross-section has risen further, to 53. The sphere's plasmon needs ε₁ near −3.5 and a small ε₂.", "From 6.47 eV to 6.74 eV, ε₁ is negative for one polarisation and positive for another, and that is the widest of several such stretches. But to count as hyperbolic it has to be larger in size than ε₂ in both, and no such range is 0.05 eV wide. Within that stretch it comes nearest at 6.60 eV, where ε is −0.36 + 6.4i nearly perpendicular to the ab plane and 0.38 + 6.7i at 6° from a."]}, "run_times": {"this_property": ["r²SCAN+rVV10 single point with independent-particle optics (11 atoms, 240 k-points, 105 empty bands): 42 min on 4 vCPUs (AMD EPYC)."]}}